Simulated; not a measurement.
{"material": "amorphous Zr₀.₇Nb₀.₃O₂.₁₅ on 4H-SiC", "family": "amorphous insulators on GaN and silicon carbide", "design": {"channel": "4H-SiC", "host": "Zr", "guest": "Nb", "share": 0.3, "nitrogen": 0}, "what": "band alignment of amorphous Zr₀.₇Nb₀.₃O₂.₁₅ on 4H-SiC(0001)", "method": "The line-up is the mean of 10 stacks in r²SCAN, and the insulator's edges are the median of 6 vibrating cells in dielectric-dependent PBE0. All were quenched with the learned potential PET-MAD. The channel's edges are HSE06's, with spin–orbit coupling. The code is our DFT code, but for the channel's lattice and spin–orbit shift and the permittivity, which are VASP's. The interfaces are abrupt, with no interlayer. A stack has a gap if r²SCAN gives it over 0.3 eV at its one k-point. The others are averaged in, and the barriers are unsound if they are the majority. The optical permittivity is from r²SCAN in VASP.", "check_against_measurements": {"summary": "Barriers for holes were compared with 18 photoemission values from three groups, mostly of simple oxides on GaN. A change of insulator within one group's values was 0.63 eV off, against 1.03 eV for predicting no change, but among the metal oxides alone it was hardly better than predicting no change. Barriers for electrons failed the same check (1.6 eV off, no better than no change), and oxynitrides, the interface's own dipole and the other properties are unchecked.", "properties": {"barrier for holes": {"bar": "missed, with an error in a change of 0.63 eV, where 0.5 was allowed and predicting no change gives 1.03", "least_change_taken_as_resolved": "0.65 eV"}}, "failed": {"barrier for electrons": "an error in a change of 1.63 eV, against a bar of 0.50 and 1.60 for predicting no change"}}, "known_limit": "Against 12 measured cases on GaN and SiC, ten of this method's conduction edges were within about 0.8 eV, as often high as low. MgO's was about 3 eV too low, and that of an oxide of Al and Ti 1.5 eV too high. So a change in the barrier for electrons between insulators was no better than predicting none.", "caveats": ["By our own rule, a cell is partly crystallised if its cations' strongest Bragg peak is over half a perfect crystal's. Glassy ones have 0.15 to 0.4 of it, and some lie between.", "The hybrid's gaps of these glasses can miss those of real films by about 2 eV either way. Silica's is 9.9 eV against a measured 8.9 (Afanas'ev and Stesmans, 2000), and MgO's barriers on GaN are 2.3 eV for holes and 0.1 for electrons, against a measured 1.2 and 2.8 (Supardan and colleagues, 2019)."], "percent_of_stacks_with_a_gap": 100.0, "channel_gap_ev": 3.137, "values": {"electron_barrier_ev": -0.079, "hole_barrier_ev": 1.996, "insulator_gap_ev": 5.053, "density_g_cm3": 4.84, "optical_permittivity": 4.393}, "standard_errors_of_sampling": {"electron_barrier_ev": 0.117, "hole_barrier_ev": 0.096, "insulator_gap_ev": 0.147, "density_g_cm3": 0.087, "optical_permittivity": 0.08}, "partly_crystallised_but_counted_with_the_rest": {"stacks": "0 of 10", "cells_of_the_glass": "0 of 6"}, "definitions": "The barrier for holes is the channel's valence edge less the insulator's, and that for electrons is the insulator's conduction edge less the channel's. By our own rule, the glass's valence edge passes over one filled level for every 20 anions, which in oxides usually puts it 0.2 to 0.7 eV under the highest, and with nitrogen can put it further. Its conduction edge passes over up to as many empty levels that are spread over fewer than ten atoms.", "run_times": ["r²SCAN and HSE06 on the channel's crystal in our DFT code (8 atoms): 8 s on 16 vCPUs (Intel Xeon).", "melt, quench and vibrations of the glass with PET-MAD, 6 runs (104 atoms): 1,535 to 2,185 s each on 4 vCPUs (AMD EPYC).", "r²SCAN relaxation of the glass in our DFT code, 6 runs (104 atoms): 171 to 678 s each on 16 vCPUs (AMD EPYC, Intel Xeon).", "levels of the glass in our DFT code, once with HSE06 and twice with dielectric-dependent PBE0, 6 runs (104 atoms): 225 to 460 s each on 16 vCPUs (AMD EPYC, Intel Xeon).", "melt and quench of the insulator on the channel with PET-MAD, 10 runs (265 atoms): 949 to 1,619 s each on 16 vCPUs (AMD EPYC).", "r²SCAN relaxation of the stack in our DFT code, 10 runs (361 atoms): 207 to 441 s each on 16 vCPUs (AMD EPYC, Intel Xeon)."]}